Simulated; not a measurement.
{"formula": "Sc2TiB6", "space_group": "P6/mmm", "property": "orbital make-up of the electronic states", "method": {"name": "r²SCAN, with Löwdin's projections of the states", "program": "our DFT code", "known_error": "In our tests on 61 crystals, our DFT code and VASP agreed within 0.05 eV on a centre and 1 point on a share nine times in ten, but another choice of orbitals often changes a share by 10 to 60% of itself, and typically moves a centre by 0.1 eV, or by 0.3 for an early metal's d and 0.7 for a metal's p."}, "notes": ["Our DFT code projects the states on free atoms' orbitals, made orthogonal by Löwdin's method, and our own script averages over energy, so counts and shares are approximate.", "A shell's centre is the mean energy of the middle 80% of its filled states, over all its element's atoms, and its marks are the means around their 10% and 90% points. Its count includes its share of the bonds, so a formally empty shell has one too.", "Energies are from the Fermi level, and states are counted down to −17 eV. A shell may have gaps between its marks, so its centre is a mean and needn't be a level. Weight in a distant band can pull a mark far out, and the centre too.", "Densities of states are of both spins, and are converged to about 5%, except beside narrow peaks and in dips. Those at the Fermi level are averaged over about 0.1 eV, so beside a steep edge they take in its tail.", "The rest of the states lies in shells that aren't named, such as most elements' outer s, or in no orbital, as between the atoms. Most metals' empty p shells aren't projected on, so their neighbours' counts and shares take in part of that weight.", "The d shell of Sc is wide enough to take in part of the neighbours' states, so its weight in the filled states and at the Fermi level can be too high."], "values": {"filled_shells": {"Sc 3d": {"electrons_per_atom": 1.9, "centre_eV": -2.82, "lower_mark_eV": -8.3, "upper_mark_eV": -0.4}, "Ti 3d": {"electrons_per_atom": 2.7, "centre_eV": -2.25, "lower_mark_eV": -6.9, "upper_mark_eV": -0.4}, "B 2p": {"electrons_per_atom": 2.6, "centre_eV": -3.95, "lower_mark_eV": -8.6, "upper_mark_eV": -1.5}}, "states_at_the_fermi_level_per_eV_per_atom": 0.27, "mean_states_per_eV_per_atom_in_ranges_from_the_fermi_level": {"−1.5 to 0 eV": 0.28, "−0.3 to 0 eV": 0.26, "0 to 0.3 eV": 0.25, "0 to 1.5 eV": 0.16}, "shares_at_the_fermi_level_percent": {"Sc 3d": 43, "Ti 3d": 30, "B 2p": 24, "the rest": 4}, "states_at_the_fermi_level_per_eV_per_atom_of_its_element": {"Sc 3d": 0.52, "Ti 3d": 0.73, "B 2p": 0.097}}, "structure": {"cell": {"a": 5.375, "c": 3.419}, "sites": [["Sc", "2c", "1/3", "2/3", 0], ["Ti", "1a", 0, 0, 0], ["B", "6k", 0.3283, 0, 0.5]], "relaxed_in": "r²SCAN", "starting_structure": "a calculated one from the Alexandria database"}, "ground_state": {"method": "r²SCAN", "program": "our DFT code", "energy_above_hull_meV_per_atom": 16, "magnetic_order": "none"}, "notes_on_the_results": {"notes": ["Within 1.5 eV of the Fermi level the density of states, per eV and atom and averaged over about 0.1 eV, is highest (0.31) at −1.45 eV. Within 1.5 eV of the Fermi level it is lowest (0.077) at +1.20 eV."]}, "run_times": {"this_property": ["Our DFT code, r²SCAN single point with density of states (9 atoms, 640 k-points, 3,724-point k-mesh for the density of states): 18 s on 4 vCPUs (AMD EPYC)."]}}